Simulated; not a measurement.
{"material": "amorphous In₂O₃ on GaN", "family": "amorphous insulators on GaN and silicon carbide", "design": {"channel": "GaN", "host": "In", "guest": null, "share": 0.3, "nitrogen": 0}, "what": "one cell of amorphous In₂O₃", "formula": "In46O69", "method": "Quenched from the melt with the learned potential PET-MAD, which also gave the vibrations, and relaxed with its cell in r²SCAN (our DFT code). The gap with vibrations is from one snapshot, so its difference from the gap at rest is noisy. A gap is at Γ. It passes over one filled level for every 20 anions, and up to as many empty ones that are spread over fewer than ten atoms. The optical permittivity is from r²SCAN in VASP.", "check_against_measurements": {"summary": "Barriers for holes were compared with 18 photoemission values from three groups, mostly of simple oxides on GaN. A change of insulator within one group's values was 0.63 eV off, against 1.03 eV for predicting no change, but among the metal oxides alone it was hardly better than predicting no change. Barriers for electrons failed the same check (1.6 eV off, no better than no change), and oxynitrides, the interface's own dipole and the other properties are unchecked.", "properties": {"barrier for holes": {"bar": "missed, with an error in a change of 0.63 eV, where 0.5 was allowed and predicting no change gives 1.03", "least_change_taken_as_resolved": "0.65 eV"}}, "failed": {"barrier for electrons": "an error in a change of 1.63 eV, against a bar of 0.50 and 1.60 for predicting no change"}}, "known_limit": "Against 12 measured cases on GaN and SiC, ten of this method's conduction edges were within about 0.8 eV, as often high as low. MgO's was about 3 eV too low, and that of an oxide of Al and Ti 1.5 eV too high. So a change in the barrier for electrons between insulators was no better than predicting none.", "caveats": ["By our own rule, a cell is partly crystallised if its cations' strongest Bragg peak is over half a perfect crystal's. Glassy ones have 0.15 to 0.4 of it, and some lie between.", "The hybrid's gaps of these glasses can miss those of real films by about 2 eV either way. Silica's is 9.9 eV against a measured 8.9 (Afanas'ev and Stesmans, 2000), and MgO's barriers on GaN are 2.3 eV for holes and 0.1 for electrons, against a measured 1.2 and 2.8 (Supardan and colleagues, 2019)."], "quench_ps": 13.8, "partly_crystallised": false, "density_g_cm3": 6.646, "optical_permittivity_zz": 4.585, "gap_ev": {"r2scan": 1.177, "hse06": 2.145, "dielectric_dependent_pbe0": 2.576, "dielectric_dependent_pbe0_with_vibrations": 2.43}, "cations": {"In": {"anions_around": 5.478, "median_bond_angstrom": 2.168}}, "largest_force_left_ev_angstrom": 0.047, "structure_from_learned_potential": {"lattice_angstrom": [[11.695, 0.0, 0.0], [0.0, 11.695, 0.0], [0.0, 0.0, 11.695]], "sites_fractional": [["In", 0.5718, 0.0456, 0.4781], ["In", 0.5559, 0.729, 0.7998], ["In", 0.1385, 0.9456, 0.0941], ["In", 0.401, 0.4028, 0.0541], ["In", 0.116, 0.5134, 0.9409], ["O", 0.057, 0.9543, 0.937], ["O", 0.7236, 0.4681, 0.1639], ["O", 0.0706, 0.6864, 0.561], ["In", 0.7456, 0.5223, 0.6126], ["In", 0.6845, 0.938, 0.9726], ["O", 0.9792, 0.4744, 0.4753], ["O", 0.5087, 0.8758, 0.436], ["In", 0.4363, 0.2019, 0.6705], ["O", 0.2912, 0.4369, 0.3142], ["O", 0.4212, 0.6088, 0.4917], ["O", 0.5388, 0.2148, 0.8287], ["O", 0.5854, 0.6792, 0.3222], ["O", 0.8997, 0.0039, 0.7314], ["O", 0.4173, 0.0476, 0.5765], ["In", 0.6242, 0.5792, 0.0404], ["O", 0.9773, 0.3944, 0.23], ["In", 0.3263, 0.6681, 0.8887], ["In", 0.5997, 0.8563, 0.2731], ["In", 0.0313, 0.0986, 0.6515], ["O", 0.2638, 0.8371, 0.511], ["O", 0.8866, 0.5163, 0.7128], ["In", 0.8995, 0.3026, 0.4183], ["O", 0.9191, 0.7519, 0.773], ["O", 0.6551, 0.7168, 0.6481], ["In", 0.5996, 0.3275, 0.4938], ["O", 0.0468, 0.1885, 0.7984], ["In", 0.3192, 0.9387, 0.6752], ["In", 0.7964, 0.8495, 0.683], ["O", 0.8028, 0.6568, 0.0327], ["O", 0.841, 0.9771, 0.0644], ["O", 0.1021, 0.6255, 0.342], ["O", 0.5456, 0.1966, 0.3736], ["In", 0.11, 0.0952, 0.3353], ["O", 0.1076, 0.334, 0.9757], ["In", 0.6886, 0.2401, 0.9395], ["O", 0.9255, 0.4853, 0.9454], ["In", 0.0563, 0.5219, 0.6376], ["O", 0.2915, 0.1331, 0.323], ["In", 0.3771, 0.2827, 0.3619], ["In", 0.4107, 0.8596, 0.0503], ["O", 0.1394, 0.9246, 0.7035], ["O", 0.7582, 0.4043, 0.47], ["O", 0.2149, 0.5032, 0.55], ["O", 0.4344, 0.282, 0.1847], ["In", 0.8351, 0.6203, 0.8588], ["In", 0.939, 0.6596, 0.4279], ["O", 0.078, 0.5717, 0.1024], ["O", 0.6107, 0.1838, 0.6004], ["O", 0.3127, 0.7083, 0.2993], ["O", 0.9353, 0.0482, 0.304], ["O", 0.4137, 0.3229, 0.5307], ["In", 0.1625, 0.7002, 0.1862], ["In", 0.2145, 0.2756, 0.8388], ["O", 0.7398, 0.0775, 0.87], ["O", 0.7623, 0.6349, 0.4747], ["O", 0.3884, 0.8179, 0.7839], ["O", 0.2512, 0.7777, 0.0409], ["O", 0.4924, 0.7125, 0.9719], ["O", 0.3279, 0.2461, 0.9861], ["O", 0.7018, 0.9927, 0.3359], ["In", 0.3357, 0.8918, 0.3504], ["O", 0.6784, 0.8278, 0.1214], ["O", 0.4363, 0.5824, 0.7629], ["In", 0.0837, 0.8617, 0.5447], ["In", 0.903, 0.5278, 0.1278], ["In", 0.9431, 0.3394, 0.8413], ["O", 0.5739, 0.3942, 0.9793], ["O", 0.907, 0.8419, 0.5064], ["O", 0.1524, 0.6606, 0.8327], ["O", 0.476, 0.5429, 0.1358], ["O", 0.5866, 0.4454, 0.6383], ["O", 0.7824, 0.244, 0.2944], ["In", 0.3773, 0.4805, 0.6192], ["In", 0.0726, 0.8167, 0.8311], ["In", 0.8557, 0.7972, 0.1359], ["In", 0.0172, 0.2714, 0.1109], ["O", 0.7795, 0.2927, 0.7871], ["O", 0.0274, 0.8121, 0.1416], ["O", 0.3023, 0.0139, 0.0364], ["In", 0.3064, 0.1526, 0.1458], ["O", 0.181, 0.9296, 0.2734], ["O", 0.2947, 0.5058, 0.9596], ["O", 0.306, 0.1144, 0.7726], ["O", 0.0746, 0.2649, 0.3955], ["O", 0.3636, 0.3534, 0.7533], ["O", 0.1188, 0.1317, 0.149], ["O", 0.6603, 0.5733, 0.8555], ["In", 0.9208, 0.0627, 0.9106], ["In", 0.7125, 0.5434, 0.327], ["In", 0.5669, 0.7161, 0.4993], ["In", 0.7921, 0.0917, 0.2005], ["O", 0.0874, 0.0327, 0.5021], ["O", 0.8809, 0.165, 0.551], ["O", 0.5598, 0.4327, 0.3442], ["O", 0.6588, 0.1722, 0.1018], ["O", 0.8898, 0.2225, 0.9955], ["O", 0.7036, 0.8255, 0.839], ["O", 0.7163, 0.9795, 0.5815], ["In", 0.2379, 0.66, 0.4653], ["In", 0.5359, 0.4299, 0.8106], ["O", 0.0997, 0.4162, 0.7724], ["O", 0.4464, 0.9185, 0.2129], ["In", 0.116, 0.4382, 0.3545], ["In", 0.8485, 0.0049, 0.4519], ["In", 0.7551, 0.1335, 0.6928], ["In", 0.4306, 0.5641, 0.3032], ["In", 0.4196, 0.1071, 0.9137], ["In", 0.6214, 0.2991, 0.2243], ["O", 0.859, 0.6538, 0.2632], ["O", 0.5153, 0.9706, 0.9588]]}, "structure_after_r2scan": {"lattice_angstrom": [[11.622, -0.005, -0.03], [-0.005, 11.603, 0.082], [-0.03, 0.082, 11.833]], "sites_fractional": [["In", 0.5722, 0.045, 0.4805], ["In", 0.557, 0.7271, 0.7978], ["In", 0.1376, 0.9459, 0.0945], ["In", 0.4014, 0.4019, 0.0554], ["In", 0.1161, 0.5151, 0.9427], ["O", 0.0589, 0.9583, 0.937], ["O", 0.723, 0.4683, 0.1653], ["O", 0.0707, 0.6847, 0.56], ["In", 0.7478, 0.5177, 0.6119], ["In", 0.6848, 0.9351, 0.9713], ["O", 0.9783, 0.4731, 0.4755], ["O", 0.5082, 0.877, 0.4347], ["In", 0.4355, 0.2019, 0.6708], ["O", 0.2911, 0.4354, 0.3129], ["O", 0.4227, 0.6092, 0.4906], ["O", 0.5385, 0.219, 0.8299], ["O", 0.5848, 0.6801, 0.3218], ["O", 0.8993, 0.0057, 0.7323], ["O", 0.4164, 0.048, 0.5767], ["In", 0.6234, 0.5794, 0.0398], ["O", 0.9774, 0.3929, 0.2305], ["In", 0.3279, 0.6678, 0.8878], ["In", 0.5988, 0.8587, 0.2734], ["In", 0.0316, 0.1, 0.6517], ["O", 0.2631, 0.8392, 0.5097], ["O", 0.888, 0.5169, 0.7135], ["In", 0.8995, 0.3018, 0.4167], ["O", 0.9214, 0.754, 0.7742], ["O", 0.6553, 0.7205, 0.6475], ["In", 0.5978, 0.3274, 0.4937], ["O", 0.0464, 0.1899, 0.7968], ["In", 0.3193, 0.9385, 0.6744], ["In", 0.7966, 0.8502, 0.6829], ["O", 0.8024, 0.6581, 0.0325], ["O", 0.8409, 0.9774, 0.0645], ["O", 0.1012, 0.6265, 0.3423], ["O", 0.5463, 0.1951, 0.3753], ["In", 0.1105, 0.0934, 0.3346], ["O", 0.1072, 0.3333, 0.975], ["In", 0.6895, 0.2398, 0.9403], ["O", 0.9255, 0.4867, 0.9467], ["In", 0.0573, 0.5196, 0.6362], ["O", 0.2951, 0.1246, 0.324], ["In", 0.3764, 0.2793, 0.3622], ["In", 0.4115, 0.8575, 0.0518], ["O", 0.1391, 0.9266, 0.7027], ["O", 0.7577, 0.4028, 0.47], ["O", 0.2155, 0.5022, 0.5484], ["O", 0.4336, 0.2801, 0.1866], ["In", 0.8351, 0.6221, 0.8592], ["In", 0.938, 0.6603, 0.4282], ["O", 0.0801, 0.5689, 0.104], ["O", 0.6092, 0.1841, 0.6028], ["O", 0.3133, 0.7103, 0.299], ["O", 0.9355, 0.0487, 0.3024], ["O", 0.4117, 0.322, 0.5289], ["In", 0.1626, 0.7, 0.187], ["In", 0.215, 0.2776, 0.8398], ["O", 0.7386, 0.0778, 0.8698], ["O", 0.7592, 0.6345, 0.475], ["O", 0.3891, 0.8167, 0.7816], ["O", 0.251, 0.7758, 0.0416], ["O", 0.4938, 0.712, 0.9701], ["O", 0.3286, 0.2456, 0.9866], ["O", 0.7042, 0.9913, 0.3354], ["In", 0.3348, 0.8969, 0.3496], ["O", 0.6745, 0.8273, 0.1221], ["O", 0.4363, 0.5811, 0.7624], ["In", 0.0833, 0.8609, 0.5472], ["In", 0.9028, 0.5283, 0.1284], ["In", 0.9434, 0.3421, 0.8415], ["O", 0.5739, 0.3948, 0.9808], ["O", 0.9055, 0.8403, 0.5076], ["O", 0.153, 0.6631, 0.8353], ["O", 0.4753, 0.5429, 0.1367], ["O", 0.5859, 0.4446, 0.638], ["O", 0.7826, 0.2431, 0.2936], ["In", 0.3791, 0.4808, 0.6176], ["In", 0.0746, 0.8204, 0.8341], ["In", 0.8532, 0.7976, 0.1371], ["In", 0.0179, 0.2723, 0.1108], ["O", 0.7794, 0.2945, 0.7866], ["O", 0.0259, 0.8105, 0.1381], ["O", 0.3019, 0.0128, 0.0371], ["In", 0.3097, 0.1486, 0.1468], ["O", 0.1767, 0.9259, 0.2735], ["O", 0.2959, 0.5037, 0.9572], ["O", 0.306, 0.113, 0.7732], ["O", 0.0774, 0.2634, 0.3963], ["O", 0.3618, 0.3528, 0.7504], ["O", 0.1213, 0.1326, 0.1508], ["O", 0.6611, 0.5718, 0.8556], ["In", 0.9204, 0.0647, 0.9101], ["In", 0.7122, 0.5436, 0.3267], ["In", 0.5701, 0.7156, 0.4977], ["In", 0.7915, 0.0908, 0.1997], ["O", 0.0788, 0.0327, 0.5011], ["O", 0.8807, 0.1678, 0.5512], ["O", 0.5592, 0.4326, 0.3438], ["O", 0.6576, 0.1733, 0.1024], ["O", 0.8887, 0.2235, 0.9959], ["O", 0.7053, 0.8241, 0.839], ["O", 0.7177, 0.9812, 0.5805], ["In", 0.2389, 0.6614, 0.4635], ["In", 0.5357, 0.4272, 0.8106], ["O", 0.1015, 0.419, 0.7741], ["O", 0.4448, 0.9206, 0.2115], ["In", 0.1161, 0.4386, 0.3555], ["In", 0.851, 0.0064, 0.4515], ["In", 0.7557, 0.1353, 0.6929], ["In", 0.43, 0.565, 0.3024], ["In", 0.4186, 0.1074, 0.9138], ["In", 0.6217, 0.2995, 0.2249], ["O", 0.8585, 0.654, 0.2643], ["O", 0.5147, 0.9693, 0.9578]]}, "run_times": ["r²SCAN and HSE06 on the channel's crystal in our DFT code (4 atoms): 11 s on 16 vCPUs (Intel Xeon).", "melt, quench and vibrations of the glass with PET-MAD, 6 runs (115 atoms): 1,498 to 3,510 s each on 4 vCPUs (AMD EPYC, Intel Xeon).", "r²SCAN relaxation of the glass in our DFT code, 6 runs (115 atoms): 99 to 531 s each on 16 vCPUs (AMD EPYC, Intel Xeon).", "levels of the glass in our DFT code, once with HSE06 and twice with dielectric-dependent PBE0, 6 runs (115 atoms): 359 to 813 s each on 16 vCPUs (AMD EPYC, Intel Xeon).", "melt and quench of the insulator on the channel with PET-MAD, 10 runs (302 atoms): 942 to 2,006 s each on 16 vCPUs (AMD EPYC, Intel Xeon).", "r²SCAN relaxation of the stack in our DFT code, 10 runs (392 atoms): 394 to 860 s each on 16 vCPUs (AMD EPYC, Intel Xeon)."]}